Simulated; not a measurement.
{"formula": "AgMn3(H2AsO4)(AsO4)2", "space_group": "C2/c", "property": "refractive index and optical absorption", "method": {"name": "r²SCAN+U by independent particles, moved to HSE06's gap, without excitons, local fields, phonons or spin–orbit coupling", "program": "dft", "known_error": "We have no test on magnets, and in our tests on 54 other crystals with direct gaps over 1.2 eV, it missed the refractive index measured below the gap by 3% on average."}, "notes": ["In a magnet one shift for all transitions is crude, and those within an ion's own shell, which colour many such crystals, are missing.", "The onsets share the error of HSE06's gap. In our tests on eight chalcogenides of divalent manganese, HSE06 missed the measured gap by 0.3 eV on average, and was about 1 eV too narrow in the one oxide.", "The remaining notes are on the crystal's structure and ground state.", "In our tests on oxides of divalent Mn or Ni, the gap in r²SCAN with a U was mostly too narrow, by up to 1.8 eV.", "r²SCAN+U can choose the wrong magnetic order, or give one to a crystal that really has none."], "caution": "The crystal's structure or ground state is in some doubt; see the notes after the results.", "values": {"refractive_index_at_long_wavelengths": 1.82, "electronic_permittivity": 3.31, "refractive_index_at_589_nm": 1.85, "refractive_index_at_589_nm_by_polarisation": {"at 44° from c": 1.84, "at 21° from a": 1.85, "along b": 1.87}, "birefringence_at_long_wavelengths": 0.03, "birefringence_at_589_nm": 0.031, "abbe_number": 35, "onset_of_direct_absorption_at_1_per_μm_eV": 3.82, "onset_above_band_gap_eV": 0.84, "onset_of_direct_absorption_at_10_per_μm_eV": 5.34, "direct_absorption_at_589_nm_per_μm": 0, "efficiency_of_an_ideal_solar_cell_0.5_μm_thick_by_direct_absorption_percent": 0.6}, "structure": {"cell": {"a": 12.411, "b": 12.693, "c": 6.916, "beta": 113.56}, "sites": [["Ag", "4e", 0, 0.0039, 0.25], ["Mn", "4e", 0, 0.712, 0.25], ["Mn", "8f", 0.1999, 0.1584, 0.6114], ["H", "8f", 0.1133, 0.4834, 0.2973], ["As", "4e", 0, 0.3183, 0.25], ["As", "8f", 0.2209, 0.1174, 0.1144], ["O", "8f", 0.0341, 0.247, 0.4697], ["O", "8f", 0.1145, 0.4002, 0.2692], ["O", "8f", 0.1357, 0.4093, 0.835], ["O", "8f", 0.1496, 0.0013, 0.0999], ["O", "8f", 0.1523, 0.1776, 0.8778], ["O", "8f", 0.2113, 0.1902, 0.311]], "relaxed_in": "r²SCAN+U (U = 1.7 eV on Mn)", "starting_structure": "a measured one from the Crystallography Open Database"}, "ground_state": {"method": "r²SCAN+U", "program": "dft", "energy_above_hull_meV_per_atom": 0, "magnetic_order": "antiferromagnetic", "kind_of_order_is_decided_in_this_method": false}, "notes_on_the_results": {"notes": ["Every transition is moved up by 1.06 eV, which makes the least direct gap 3.28 eV, as in HSE06. The band gap in HSE06 is 2.99 eV, and without phonons nothing is absorbed between the two.", "The transition across r²SCAN+U's least direct gap, at Γ, is weak: its Kane energy 2|p|²/m is 0.01 eV, as a mean over polarisations. That is summed over the 2 transitions within about 0.03 eV of the lowest. The first transition at that point whose mean Kane energy is 1 eV or more lies 2.17 eV higher.", "Direct absorption that is under 1 per μm, but can still matter in a thick piece, begins at the least direct gap of 3.28 eV.", "Some polarisation reaches 1 per μm at 3.75 eV, and at 3.97 eV all of them do, a spread of 0.22 eV. The first polarisation lies at 40° from b and the last at 49° from a, 88° apart.", "Sunlight (AM1.5G) offers 1.9 mA/cm² above the band gap of 2.99 eV, of which a film 500 nm thick on a mirror, with no reflection at its front, absorbs 0.2 by direct transitions. With only the radiative loss of a perfect absorber with that gap, a film's efficiency would be 0.6%.", "The remaining notes are on the crystal's structure and ground state.", "The magnetic order is undecided, since the lowest states are too close to rank with confidence.", "The gap depends on the order: in r²SCAN+U and on the same k-points, another state, with a net moment of 5.0 μB per formula unit, has a gap that is 0.14 eV narrower."]}, "run_times": {"this_property": ["HSE06 single point with band energies (42 atoms, 18 k-points, bands at 6 k-points, spin-polarised): 1.8 min on 32 vCPUs (AMD EPYC).", "r²SCAN+U single point with independent-particle optics (42 atoms, 96 k-points, 48-point k-mesh for the optics, 326 bands, k·p interpolation between the k-points, spin-polarised): 4.3 min on 16 vCPUs (AMD EPYC).", "r²SCAN+U single point with independent-particle optics (42 atoms, 96 k-points, 1 k-point for the optics, 87 empty bands, spin-polarised): 6.0 min on 16 vCPUs (AMD EPYC).", "Together these used 3.7 vCPU-hours."]}}